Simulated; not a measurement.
{"formula": "SrLaPt10", "space_group": "Pmmm", "property": "electric field gradients and quadrupole couplings", "method": {"name": "r²SCAN", "program": "dft", "known_error": "These runs use's own PAW data, which differ from the ground state's."}, "notes": ["The gradients are for atoms at rest. Vzz is the tensor's principal value of largest size. A coupling is the size of eQVzz/h, for the isotope's tabulated quadrupole moment Q (Stone, IAEA, INDC(NDS)-0833, 2021). A site's number counts its element's sites in the structure's order.", "Spin–orbit coupling is left out, which can move the gradients at and beside Pt. In our tests it moved some heavy elements' by next to nothing, and Bi's in Bi₂Se₃ by over half."], "caution": "Some of these results are doubtful; see the notes after them.", "structure": {"cell": {"a": 4.377, "b": 5.441, "c": 9.415}, "sites": [["Sr", "1a", 0, 0, 0], ["La", "1g", 0, 0.5, 0.5], ["Pt", "1d", 0.5, 0, 0.5], ["Pt", "1f", 0.5, 0.5, 0], ["Pt", "2q", 0, 0, 0.3347], ["Pt", "2r", 0, 0.5, 0.1683], ["Pt", "4v", 0.5, 0.2514, 0.2519]], "relaxed_in": "r²SCAN", "starting_structure": "a calculated one from the Alexandria database"}, "values": {"sites": {"Sr": {"Vzz_1e21_V_per_m2": 7.04, "asymmetry": 0.03, "isotope": "87Sr", "quadrupole_coupling_size_MHz": 51.9, "highest_NQR_line_MHz": 8.65}, "La": {"Vzz_1e21_V_per_m2": 14.5, "asymmetry": 0.05, "isotope": "139La", "quadrupole_coupling_size_MHz": 72.3, "highest_NQR_line_MHz": 15.5}, "Pt1": {"Vzz_1e21_V_per_m2": 15.9, "asymmetry": 0.94, "Vzz_axis": "along b"}, "Pt2": {"Vzz_1e21_V_per_m2": 14.5, "asymmetry": 0.99}, "Pt3": {"Vzz_1e21_V_per_m2": -14.5, "asymmetry": 0.19, "Vzz_axis": "along a"}, "Pt4": {"Vzz_1e21_V_per_m2": -14.7, "asymmetry": 0.23, "Vzz_axis": "along a"}, "Pt5": {"Vzz_1e21_V_per_m2": 15.6, "asymmetry": 0.92, "Vzz_axis": "at 90° to its shortest bond (to Pt)"}}}, "ground_state": {"method": "r²SCAN", "program": "dft", "energy_above_hull_meV_per_atom": 0, "magnetic_order": "none"}, "notes_on_the_results": {"notes": ["By Löwdin's projections in the DFT code, Pt1's d orbitals hold 8.93 electrons, and dxy + dx²−y² − (dxz + dyz)/2 − dz² is −0.20, with z along the axis of Vzz; Pt4's d orbitals hold 8.99 electrons, and dxy + dx²−y² − (dxz + dyz)/2 − dz² is +0.27, with z along the axis of Vzz; Pt5's d orbitals hold 8.94 electrons, and dxy + dx²−y² − (dxz + dyz)/2 − dz² is −0.21, with z along the axis of Vzz. These counts move charge from anions to cations, so they compare only between sites with like neighbours, and to about 0.03 electron. A positive imbalance makes Vzz more positive, but uneven p orbitals, which aren't counted, often outweigh it.", "The gradient at Pt1, Pt2, Pt3, Pt4 and Pt5 is what is left of large parts that cancel.", "At Sr and La, a coarser mesh of k-points may change the gradient by up to a quarter, or by 0.04 × 10²¹ V/m² where it is small.", "We haven't compared a gradient at Pt1, Pt2, Pt3, Pt4 and Pt5 with measurement, so the known error doesn't cover it.", "Where the asymmetry is near 1, Vzz's sign and axis say little."]}, "run_times": {"this_property": ["r²SCAN single point with electric field gradients (12 atoms, 880 k-points): 2.7 min on 4 vCPUs (Intel Xeon).", "r²SCAN single point with electric field gradients on a coarser k-mesh as a check (12 atoms, 392 k-points): 69 s on 4 vCPUs (Intel Xeon).", "r²SCAN single point (12 atoms, 392 k-points): 66 s on 4 vCPUs (AMD EPYC).", "Together these used 20 vCPU-minutes."]}}